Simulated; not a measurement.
{"property": "capture of carriers at a defect's level", "host": "zinc-blende GaAs", "formula": "GaAs", "space_group": "F-43m", "defect": "C on a site of As next to Cu on a site of Ga", "symbol": "C_As–Cu_Ga", "level": "(-2/-3)", "series": ["Capture at the levels of C_As–Cu_Ga in zinc-blende GaAs", "Capture at the (-2/-3) level of C_As in zinc-blende GaAs, alone and with a neighbouring defect", "Capture at the (-2/-3) level of Cu_Ga in zinc-blende GaAs, alone and with a neighbouring defect"], "method": "Every value is calculated by DFT, and not measured, in our plane-wave PAW DFT code. Each is under its method's name: the screened hybrid HSE06; DD-r²SCAN, which is r²SCAN with a share of 1/ε∞ = 0.086 of unscreened exact exchange; the middle-range hybrid HISS; or plain r²SCAN, whose gap is too narrow. The cell has 216 sites, on r²SCAN's lattice, with one mean-value k-point and smooth cutoffs centred on 390 eV (HSE06 and HISS) and 450 eV (DD-r²SCAN and r²SCAN). The defect's runs and the band edges take large frozen cores for As. Each charge's start came from a search of many sites, shapes and spins in r²SCAN and HSE06, on an earlier build. HSE06 relaxed those starts. To find two states that a downhill path joins, one charge's structure is then given the other charge and relaxed. Each method relaxed both states at those spins, and followed each along the line through the minima, with closed shells kept unpolarised. Lower electronic states were searched for at both minima's structures, and not at the other points. The points take a looser SCF tolerance than the default, which moved a test's energy by under 0.2 meV. Where the carrier leaves its orbital on the defect, the difference of the two curves is extended as a straight line. Levels have Kumagai and Oba's correction (Phys. Rev. B 89, 195205), and count from that method's own band edges. The ions beyond the cell are added, as a second vibration that a point charge displaces, to the relaxation energies, Huang–Rhys factors, light, barriers and cross-sections. Cross-sections follow Alkauskas, Yan and Van de Walle (Phys. Rev. B 90, 075202), on each method's anharmonic curves. All take HSE06's electron–phonon coupling with the bands within 26 meV of the edge, uncorrected for the cell's charge, and a point charge's Sommerfeld factor at HSE06's harmonic mean mass. That analysis is by our own code. There is no spin–orbit coupling, dispersion term, vibrational entropy or narrowing of the gap by vibrations.", "lab_check": {"result": "This kind missed most of the marks that were set before it was compared with measurements. Only its levels passed. The figures are HSE06's, mostly for Si, Ge and GaN, and no gate oxide or silicon nitride was checked.", "levels": "Passed in HSE06 and DD-r²SCAN, and missed in the other two. 55 of 57 were found, and missed by 0.13 eV on average (10% of the gap), and by up to 0.67. DD-r²SCAN's missed by 0.13, HISS's by 0.18 and r²SCAN's by 0.28. Differences within a host missed by 0.14 eV, which is 90% of their mean size, though those over 0.2 eV had the right sign in 93% of pairs. The only three in oxides (Ga₂O₃ and ZnO) were all about 0.4 eV too shallow (34 to 71% of their depth). HSE06's gaps of GaN and AlN are 8% too narrow, and the other hybrids' 5 to 16% too wide. Oxides' gaps may be further off.", "relaxation_energies": "Missed. 20 were too large by 0.17 eV on average (53% of the measured mean), as an offset and not a factor, and the other hybrids' were larger still. In GaN about 0.07 eV of that comes from how the measured ones are defined. Changes within a host were good to 28%, and those over 0.1 eV had the right sign in 96% of pairs. Ten phonon energies were 37% too low, largely as they leave out the ions beyond the cell.", "light": "Missed. All 16 energies were too low, by 0.45 eV on average (17%; DD-r²SCAN's missed by 12% and HISS's by 11%) and by up to 1.3 in ZnO, though changes over 0.2 eV within a host all had the right sign. Ten widths in GaN were within 11% on average, but their order was unreliable.", "cross_sections": "Missed badly. 30 of 44 got a value. The 16 that release under three times their relaxation energy were off by a median factor of 10, and by up to 10⁵. The other 14 were off by a median factor of about 6,000, and by up to 10¹⁰ or more, nearly all too low, as were all 7 at attractive centres.", "barriers": "Missed. The cross-sections' own had a value for only 11, which missed by 0.02 eV on average, or as much as their size. Of the 16 classical barriers on the curves, 8 were under 0.1 eV, and the rest were 0.12 to 2.3 eV. So a high barrier or a small cross-section here doesn't show that the real capture is slow."}, "known_error": "A random sample, of 69 levels of 25 defects, was repeated in HSE06 in a cell about twice as large, at one k-point. In gaps over 2 eV the levels moved by 0.3% of the gap on average, the relaxation energies by 1.5% of their mean and the barriers by 5% of theirs. In narrower gaps those were 1.3%, 7% and 27%, the last mostly in a few cases. Cross-sections typically moved under twofold, but at worst by over 10⁵ (in Ge). By the later, fuller set of those repeats, about one in nine distances between the minima, and one in seven Huang–Rhys factors, moved by 10% or more. Searching 26 crossings in all coordinates changed their barriers by about 20% of their mean, and lowered 5 by over 0.1 eV. In a small cell, VASP's HSE06 repeated 172 sums of the two relaxation energies to 0.3% of their mean in the wider gaps, and to 0.5% in the narrower. In one more it ended in another electronic state, and was 55% higher. A barrier that rests on an extended curve is rough. Searching 61 defects again, with three times the random moves, found a lower state at 7 of their 183 stable charges (4%).", "definitions": "Q is the mass-weighted distance along the straight line from the higher charge's minimum (x = 0) to the lower's (x = 1). A charge's relaxation energy is its energy at the other's structure above its own minimum. Its phonon energy is from the cell's curvature along Q about that minimum, and its Huang–Rhys factor counts the phonons in its relaxation. A barrier on the curves is the least classical energy at which the two states meet, with the carrier at its band's edge. Tunnelling or a crossing off the line can make a real activation energy far lower, and a repulsive centre's field adds to it. Marcus's is (released − λ)²/4λ, for the mean relaxation energy λ, where the two are within twofold. A capture is inverted if it releases more than the final charge's relaxation energy. Light's energies are vertical ones, between the level and that band's edge. They're given where they lie in the gap and both charges keep the carrier on the defect, and don't show that it glows. A width is at half height, for a Gaussian. It takes one vibration along the line for all those in the cell, and so is narrower than they would give wherever soft and stiff ones both take part. A cross-section is for direct capture by many phonons alone, into one final structure, and is the coefficient over √(3kT/m), with the density-of-states mass. It leaves out capture through excited or hydrogen-like states, other vibrations, Auger capture and light, so a real one can be far larger. The carrier is taken to be in its band, though many oxides trap holes by themselves. A host's atom between the sites, with an empty site beside it, has sometimes just swung aside by about 1 Å, with its bonds whole. A small v is a vacancy.", "notes_with_values_in_HSE06_unless_they_name_another_method": ["Some of these results are doubtful; see the notes after them."], "band_gap_eV": {"HSE06": 1.35, "DD-r²SCAN": 1.35, "HISS": 1.72, "r²SCAN": 0.96}, "level_above_valence_band_eV": {"HSE06": 0.83, "DD-r²SCAN": 0.88, "HISS": 0.93, "r²SCAN": 0.71}, "distance_between_the_minima_u½Å": {"HSE06": 2.31, "DD-r²SCAN": 2.09, "HISS": 2.27, "r²SCAN": 1.82}, "longest_move_of_an_atom_Å": {"HSE06": 0.14, "DD-r²SCAN": 0.12, "HISS": 0.15, "r²SCAN": 0.09}, "part_of_each_relaxation_energy_from_ions_beyond_the_cell_eV": 0.01, "states": [{"charge": -2, "net_spin_μB": 1, "structure_in_HSE06": "One C lies on a 4-fold site of As, with 3 Ga at 1.99 to 2.02 Å and 1 Cu at 2.00 Å. One Cu lies 0.56 Å from a 4-fold site of Ga, with 1 C at 2.00 Å and 3 As at 2.43 to 2.56 Å. Those two atoms are 2.00 Å apart.", "relaxation_energy_eV": {"HSE06": 0.12, "DD-r²SCAN": 0.11, "HISS": 0.12, "r²SCAN": 0.08}, "phonon_energy_meV": {"HSE06": 14, "DD-r²SCAN": 14, "HISS": 15, "r²SCAN": 13}, "Huang_Rhys_factor": {"HSE06": 8.2, "DD-r²SCAN": 7.1, "HISS": 7.5, "r²SCAN": 5.5}}, {"charge": -3, "net_spin_μB": 0, "structure_in_HSE06": "One C lies on a 4-fold site of As, with 3 Ga at 1.97 Å and 1 Cu at 2.02 Å. One Cu lies 0.56 Å from a 4-fold site of Ga, with 1 C at 2.02 Å, 3 As at 2.48 to 2.49 Å and 3 Ga at 3.19 to 3.20 Å. Those two atoms are 2.02 Å apart.", "relaxation_energy_eV": {"HSE06": 0.13, "DD-r²SCAN": 0.12, "HISS": 0.15, "r²SCAN": 0.09}, "phonon_energy_meV": {"HSE06": 14, "DD-r²SCAN": 14, "HISS": 15, "r²SCAN": 14}, "Huang_Rhys_factor": {"HSE06": 9.0, "DD-r²SCAN": 7.7, "HISS": 9.4, "r²SCAN": 6.0}}], "electron_capture": {"reaction": "C_As–Cu_Ga(-2) + e⁻ → C_As–Cu_Ga(-3)", "centre": "repulsive", "energy_released_eV": {"HSE06": 0.52, "DD-r²SCAN": 0.47, "HISS": 0.79, "r²SCAN": 0.25}, "barrier_on_the_curves_eV": {"HSE06": 0.36, "DD-r²SCAN": 0.29, "HISS": 1.04, "r²SCAN": 0.06}, "Marcus's_barrier_eV": {"HSE06": 0.31, "DD-r²SCAN": 0.28, "HISS": 0.77, "r²SCAN": 0.07}, "emitted_light_eV": {"HSE06": 0.39, "DD-r²SCAN": 0.35, "HISS": 0.64, "r²SCAN": 0.15}, "its_width_at_0_K_eV": {"HSE06": 0.11, "DD-r²SCAN": 0.1, "HISS": 0.12, "r²SCAN": 0.1}, "absorbed_light_that_frees_the_carrier_eV": {"HSE06": 0.65, "DD-r²SCAN": 0.57, "HISS": 0.91, "r²SCAN": 0.33}, "doubts_on_the_cross_section": "In HSE06 the capture releases over three times its relaxation energy, where one vibration gives far too little, and other routes usually take over. The coupling is that of one of several orbitals of nearly the same energy, so the carrier's own may differ.", "direct_multiphonon_cross_section_at_300_K_cm²": {"HSE06": 7.9e-21, "DD-r²SCAN": 4.6e-20, "HISS": "under 1e-24", "r²SCAN": 1.9e-17}, "in_HSE06": {"coupling_eV_per_u½Å": 0.0069, "coupling_taken_at": "C_As–Cu_Ga(-3)", "Sommerfeld_factor_at_300_K": 0.064, "coefficient_at_300_K_cm³_per_s": 3.7e-13, "cross_section_cm²": {"150 K": 4.3e-23, "450 K": 1.5e-19}, "its_activation_energy_near_300_K_eV": 0.2}}, "hole_capture": {"reaction": "C_As–Cu_Ga(-3) + h⁺ → C_As–Cu_Ga(-2)", "centre": "attractive", "energy_released_eV": {"HSE06": 0.83, "DD-r²SCAN": 0.88, "HISS": 0.93, "r²SCAN": 0.71}, "barrier_rests_on_an_extended_curve_in": "HSE06, DD-r²SCAN, HISS and r²SCAN", "barrier_on_the_curves_eV": {"HSE06": "1.1 to 1.8, by where the extension begins", "DD-r²SCAN": 1.97, "HISS": "1.1 to over 2.5, by where the extension begins", "r²SCAN": 1.45}, "Marcus's_barrier_eV": {"HSE06": 0.96, "DD-r²SCAN": 1.31, "HISS": 1.16, "r²SCAN": 1.09}, "emitted_light_eV": {"HSE06": 0.71, "DD-r²SCAN": 0.77, "HISS": 0.81, "r²SCAN": 0.63}, "its_width_at_0_K_eV": {"HSE06": 0.09, "DD-r²SCAN": 0.09, "r²SCAN": 0.08}, "absorbed_light_that_frees_the_carrier_eV": {"HSE06": 0.96, "DD-r²SCAN": 1.0, "HISS": 1.08, "r²SCAN": 0.8}, "doubts_on_the_cross_section": "An attractive centre often captures much faster through its hydrogen-like states.", "direct_multiphonon_cross_section_at_300_K_cm²": {"DD-r²SCAN": "under 1e-24", "r²SCAN": "under 1e-24"}, "in_HSE06": {"coupling_eV_per_u½Å": 0.019, "coupling_taken_at": "C_As–Cu_Ga(-2)", "Sommerfeld_factor_at_300_K": 13.0}}, "agreement_between_methods": {"the_level_lies": {"in the gap's upper half": "HSE06, DD-r²SCAN, HISS and r²SCAN"}, "the_lower_barrier_on_the_curves_is": {"the electron's": "DD-r²SCAN and r²SCAN"}, "the_electron's_capture_is": {"inverted": "HSE06, DD-r²SCAN, HISS and r²SCAN"}, "the_hole's_capture_is": {"inverted": "HSE06, DD-r²SCAN, HISS and r²SCAN"}, "range_of_λ_among_the_hybrids_as_percent_of_its_mean": 19}, "atoms_in_HSE06": {"orbital_that_takes_the_carrier": "By Löwdin's projections at x = 0.5 and one k-point, which can make like atoms differ, it has 26% on Cu1 (mostly d), 19% on As2 (mostly p), 8% on As1 (mostly p) and 8% on C1 (mostly p), and 11% on the half of the atoms that is furthest from the defect.", "bonds_and_near_distances_that_change_most_Å_from_-2_to_-3": ["As3–Cu1 2.559 → 2.480", "As1–Cu1 2.431 → 2.487", "Ga3–C1 2.017 → 1.972", "As2–Ga6 2.466 → 2.431", "As2–Cu1 2.519 → 2.487", "As1–Ga4 2.451 → 2.421"], "columns": "atom | place at x = 0, in Å from the defect's middle | move to x = 1, in Å | moments at x = 0 and 1, in μB | Bader charges likewise", "nearest_atoms": ["C1 | -0.61 -0.50 0.62 | -0.03 -0.06 -0.03 | 0.09 0.00 | -1.40 -1.43", "Cu1 | 0.61 0.50 -0.62 | -0.08 0.11 0.05 | 0.33 0.00 | 0.41 0.29", "Ga1 | -1.76 0.68 1.73 | 0.03 -0.01 -0.04 | 0.00 0.00 | 1.00 1.00", "Ga2 | 0.60 -1.65 1.72 | -0.01 0.00 -0.04 | 0.01 0.00 | 0.98 0.99", "Ga3 | -1.73 -1.62 -0.63 | 0.00 -0.04 0.01 | 0.02 0.00 | 0.97 1.00", "As1 | 2.21 -0.39 -2.22 | -0.07 -0.01 0.04 | 0.07 0.00 | -0.73 -0.71", "As2 | 2.15 2.17 0.46 | -0.02 0.05 -0.03 | 0.15 0.00 | -0.68 -0.71", "As3 | -0.47 2.20 -2.19 | 0.01 0.01 0.01 | 0.01 0.00 | -0.73 -0.70", "Ga4 | 0.88 -1.85 -3.67 | 0.03 -0.02 0.01 | 0.02 0.00 | 0.79 0.78", "Ga5 | 3.65 0.90 -3.70 | -0.04 -0.04 0.05 | 0.00 0.00 | 0.80 0.79", "Ga6 | 3.60 3.66 -0.87 | 0.01 0.03 0.04 | 0.02 0.00 | 0.80 0.79"]}, "curves_in_HSE06": {"columns": "x | Q in u½Å | the cell's energy in eV above its own minimum, of C_As–Cu_Ga(-2) | of C_As–Cu_Ga(-3). Brackets mark a point that the curve leaves out, as one charge's electrons are changing their state there or before it, and a dash one that wasn't obtained.", "points": ["-4.51 | -10.44 | 2.582 | 3.411", "-3.31 | -7.65 | 1.396 | 2.105", "-2.18 | -5.05 | 0.606 | 1.162", "-1.09 | -2.53 | 0.149 | 0.509", "0.00 | 0.00 | 0.000 | 0.118", "0.25 | 0.58 | 0.007 | 0.066", "0.50 | 1.16 | 0.029 | 0.030", "0.75 | 1.73 | 0.063 | 0.007", "1.00 | 2.31 | 0.107 | 0.000", "2.08 | 4.82 | (0.300) | 0.144", "3.20 | 7.41 | – | 0.609", "4.31 | 9.97 | – | 1.406", "5.47 | 12.65 | – | 2.599"]}, "host_crystal": {"primitive_cell_Å": ["2.8340 -2.8341 0.0000", "-2.8340 0.0000 -2.8340", "2.8340 2.8341 0.0000"], "supercell_matrix": [[3, 6, 3], [3, 0, 3], [3, 0, -3]], "nearest_image_Å": 17, "means_over_directions_in_r²SCAN": {"optical_permittivity": 11.67, "static_permittivity": 13.6, "mean_longitudinal_optical_phonon_meV": 36}, "masses_of_one_band_and_valley_in_HSE06": {"electron": {"density_of_states": 0.061, "harmonic_mean": 0.061}, "hole": {"density_of_states": 0.58, "harmonic_mean": 0.13}}}, "notes_on_the_results": {"notes_with_values_in_HSE06_unless_they_name_another_method": ["In the search for starts this pair at -2 and -3 lay above its separated parts at every Fermi level, so there it isn't bound, and would last only while they can't move.", "In HISS the range of the hole's barrier includes an extension from a point at which two orbitals seem to mix, which tends to be too high.", "In HISS the carrier changes its orbital on the defect between the minima. The curves keep to one orbital, so barriers beyond that change are less sure.", "In this host bonds that should be equal can come out slightly unequal. "]}, "run_times": ["HSE06 relaxation and search for lower electronic states in our DFT code, 3 runs (216 atoms): 54 to 83 s each on one H100.", "HSE06 in our DFT code: both charges' relaxations, the points of both curves, and the searches for lower electronic states (216 atoms): 431 s on one H100.", "HSE06 relaxation of the perfect supercell, and band edges in the primitive cell, in our DFT code (216 atoms): 14 s on one H200.", "HSE06 electron–phonon couplings with the band edges in our DFT code (216 atoms): 329 s on one H100.", "DD-r²SCAN in our DFT code: both charges' relaxations, the points of both curves, and the searches for lower electronic states (216 atoms): 545 s on one H100.", "DD-r²SCAN relaxation of the perfect supercell, and band edges in the primitive cell, in our DFT code (216 atoms): 23 s on one H100.", "HISS in our DFT code: both charges' relaxations, the points of both curves, and the searches for lower electronic states (216 atoms): 642 s on one H100.", "HISS relaxation of the perfect supercell, and band edges in the primitive cell, in our DFT code (216 atoms): 31 s on one H200.", "r²SCAN in our DFT code: both charges' relaxations, the points of both curves, and the searches for lower electronic states (216 atoms): 3,116 s on 32 vCPUs (AMD EPYC 9755).", "r²SCAN relaxation of the perfect supercell, and band edges in the primitive cell, in our DFT code (216 atoms): 41 s on 32 vCPUs (AMD EPYC)."]}